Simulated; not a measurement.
{"formula": "LiTlRu2O8", "space_group": "R-3", "property": "band gap", "method": {"name": "HSE06, without phonons or spin–orbit coupling", "program": "dft", "known_error": "In our one test on a magnet of a 4d or 5d metal HSE06's gap was about 2 eV wider than the measured one, and in 44 magnetic insulators of 3d metals it missed by 0.7 eV on average."}, "notes": ["The least direct gap is taken within one spin.", "Spin–orbit coupling, which is left out, may narrow this gap.", "In our tests on 202 insulators with thallium, it took 0.15 eV off the gap in the median, and up to 1.0.", "HSE06 with spin–orbit coupling isn't set up here for magnets.", "An atomic sphere holds only a third to three quarters of a 4d or 5d ion's spin.", "Coordinates of k are in the reciprocal axes of the conventional cell.", "The remaining notes are on the crystal's structure and ground state.", "Without a U, r²SCAN can turn an insulating oxide or halide with moments into a metal.", "The magnetic orders were compared without spin–orbit coupling, which is strong on Ru, and can change which is lowest.", "r²SCAN can give a metal moments that are too large, or that the real one lacks, and can choose the wrong order."], "caution": "Some of these results are doubtful; see the notes after them.", "structure": {"cell": {"a": 5.199, "c": 22.795}, "sites": [["Li", "3a", 0, 0, 0], ["Tl", "3b", 0, 0, 0.5], ["Ru", "6c", 0, 0, 0.2587], ["O", "6c", 0, 0, 0.1826], ["O", "18f", 0.0097, 0.355, 0.3867]], "relaxed_in": "r²SCAN", "starting_structure": "a calculated one from the Alexandria database"}, "values": {"band_gap_eV": 1.05, "gap_type": "indirect, but nearly direct", "valence_top_at": "zone-boundary point k = (0.5, 0, 0.5)", "conduction_bottom_at": "zone-boundary point k = (0, 0.5, 1)", "least_direct_gap_eV": 1.06, "least_direct_gap_at": "zone-boundary point k = (0, 0.5, 1)", "band_gap_with_spin_orbit_eV": null, "sizes_of_the_largest_moments_within_atomic_spheres_μB": {"Ru": 0.38, "O": 0.13}}, "ground_state": {"method": "r²SCAN", "program": "dft", "energy_above_hull_meV_per_atom": 106, "band_gap_eV": 0.0, "band_gap_with_spin_orbit_eV": 0.0, "magnetic_order": "ferromagnetic", "kind_of_order_is_decided_in_this_method": false}, "notes_on_the_results": {"notes": ["Both edges belong to the majority spin.", "HSE06 can hold up moments and open a false gap in a compound of a 4d or 5d metal that is really a metal, as many ruthenates and molybdates are.", "The structure was relaxed as a metal's, since r²SCAN leaves it no gap.", "The remaining notes are on the crystal's structure and ground state.", "The magnetic order is undecided, since the lowest states are too close to rank with confidence.", "A distortion to a lower symmetry strains the crystal by up to 2.1% and shifts atoms by up to 0.05 Å, which is averaged out in the structure that is given."]}, "run_times": {"this_property": ["HSE06 single point with band energies, 2 runs (12 atoms, 90 k-points, spin-polarised): 80 s (bands at 7 k-points) and 1.9 min (bands at 11 k-points) on 16 vCPUs (Intel Xeon)."]}}